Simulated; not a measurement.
{"formula": "GdErH2Br4", "space_group": "P-6m2", "property": "orbital make-up of the electronic states", "method": {"name": "r²SCAN+rVV10, with Löwdin's projections of the states", "program": "our DFT code", "known_error": "In our tests on 61 crystals, our DFT code and VASP agreed within 0.05 eV on a centre and 1 point on a share nine times in ten, but another choice of orbitals often changes a share by 10 to 60% of itself, and typically moves a centre by 0.1 eV, or by 0.3 for an early metal's d and 0.7 for a metal's p."}, "notes": ["Our DFT code projects the states on free atoms' orbitals, made orthogonal by Löwdin's method, and our own script averages over energy, so counts and shares are approximate.", "A shell's centre is the mean energy of the middle 80% of its filled states, over all its element's atoms, and its marks are the means around their 10% and 90% points. Its count includes its share of the bonds, so a formally empty shell has one too.", "r²SCAN puts Gd's filled 4f states about 3 eV too high, and its empty ones too low.", "The shares of the highest filled and the lowest empty state are means over any states that are degenerate with them. Those within 0.3 eV can differ, since a flatter band nearby can outweigh that state.", "The rest of the states lies in shells that aren't named, such as most elements' outer s, or in no orbital, as between the atoms. Most metals' empty p shells aren't projected on, so their neighbours' counts and shares take in part of that weight.", "The d shells of Gd and Er are wide enough to take in part of the neighbours' states, so their weight in the filled states can be too high.", "These states are calculated without spin–orbit coupling, which would split Br 4p and Gd 4f.", "The remaining notes are on the crystal's structure and ground state.", "Er is calculated as trivalent, with its 4f electrons held in the core, so their moment and levels are left out. Its PAW file is pslibrary's, regenerated with an added f projector that was set by agreement with VASP.", "The gap in r²SCAN+rVV10 is usually too narrow, but the 4f levels that are left out, above all Pr's and Tb's, can really lie inside a wide gap, and make the real one narrower still.", "r²SCAN+rVV10 can choose the wrong magnetic order, or give one to a crystal that really has none."], "structure": {"cell": {"a": 3.811, "c": 13.971}, "sites": [["Gd", "1a", 0, 0, 0], ["Er", "1b", 0, 0, 0.5], ["H", "1c", "1/3", "2/3", 0], ["H", "1f", "2/3", "1/3", 0.5], ["Br", "2h", "1/3", "2/3", 0.3655], ["Br", "2i", "2/3", "1/3", 0.1386]], "relaxed_in": "r²SCAN+rVV10", "starting_structure": "a calculated one from the Open Quantum Materials Database"}, "values": {"filled_shells": {"Gd 5d": {"electrons_per_atom": 1.9, "centre_eV": null, "lower_mark_eV": null, "upper_mark_eV": -1.0}, "Gd 4f": {"electrons_per_atom": 7.1, "centre_eV": -3.74, "lower_mark_eV": -3.8, "upper_mark_eV": -3.6}, "Er 5d": {"electrons_per_atom": 1.9, "centre_eV": null, "lower_mark_eV": null, "upper_mark_eV": -0.8}, "H 1s": {"electrons_per_atom": 1.2, "centre_eV": -2.31, "lower_mark_eV": -4.3, "upper_mark_eV": -0.6}, "Br 4p": {"electrons_per_atom": 5.3, "centre_eV": -2.14, "lower_mark_eV": -3.6, "upper_mark_eV": -1.1}}, "shares_within_0.3_eV_of_the_valence_band_top_percent": {"Br 4p": 58, "H 1s": 29, "Er 5d": 10, "Gd 5d": 1, "Gd 4f": 1, "the rest": 1}, "shares_within_0.3_eV_of_the_conduction_band_bottom_percent": {"Gd 4f": 96, "Gd 5d": 3, "Br 4p": 1, "the rest": 1}, "shares_of_the_highest_filled_state_percent": {"Br 4p": 57, "H 1s": 33, "Gd 4f": 3, "Er 5d": 3, "Gd 5d": 2, "the rest": 2}, "shares_of_the_lowest_empty_state_percent": {"Gd 4f": 92, "Gd 5d": 5, "the rest": 2}}, "ground_state": {"method": "r²SCAN+rVV10", "program": "our DFT code", "energy_above_hull_meV_per_atom": 3, "magnetic_order_without_the_4f_moments_of_Er": "antiferromagnetic"}, "notes_on_the_results": {"notes": ["Part of Gd 5d lies far down, among the s bands, which pull its lower mark down to −10.2 eV, and can pull its centre too, which comes out at −2.69 eV, so neither is given as a value.", "Part of Er 5d lies far down, among the s bands, which pull its lower mark down to −10.5 eV, and can pull its centre too, which comes out at −2.77 eV, so neither is given as a value.", "Energies are from the valence-band top, and states are counted down to −12 eV, or −17 for Gd 5d, Er 5d and Br 4p. A shell may have gaps between its marks, so its centre is a mean and needn't be a level. Weight in a distant band can pull a mark far out, and the centre too."]}, "run_times": {"this_property": ["Our DFT code, r²SCAN+rVV10 single point with density of states (32 atoms, 4×4×4 k-mesh, 576-point k-mesh for the density of states, spin-polarised): 7.5 min on 16 vCPUs (Intel Xeon)."]}}